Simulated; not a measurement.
{"formula": "NiSc7Cl12", "space_group": "R-3", "property": "band gap and magnetic moments under pressure", "method": {"name": "r²SCAN, from cells of slightly less and more volume with the shape and atoms relaxed, at 0 K", "program": "dft", "known_error": "In our tests of r²SCAN on nine mostly stiff crystals without moments, the gap's dE/d ln V was on average 1.0 eV from the measured one and its dE/dP 7 meV per GPa, though a soft crystal's error per GPa can be many times that, and those tests say nothing of a magnet's slopes."}, "notes": ["The remaining notes are on the crystal's structure and ground state.", "r²SCAN can choose the wrong magnetic order, or give one to a crystal that really has none."], "caution": "Some of these results are doubtful; see the notes after them.", "values": {"gap_slope_with_pressure_meV_per_GPa": -12.1, "gap_slope_with_log_volume_eV": 0.38, "least_direct_gap_slope_with_log_volume_eV": -0.75, "log_moment_slope_with_log_volume": 0.01, "hydrostatic_bulk_modulus_GPa": 31.4}, "structure": {"cell": {"a": 13.258, "c": 9.09}, "sites": [["Ni", "3a", 0, 0, 0], ["Sc", "3b", 0, 0, 0.5], ["Sc", "18f", 0.0439, 0.1662, 0.8481], ["Cl", "18f", 0.0233, 0.5844, 0.6584], ["Cl", "18f", 0.0487, 0.1763, 0.3357]], "relaxed_in": "r²SCAN", "starting_structure": "a calculated one from the Open Quantum Materials Database"}, "ground_state": {"method": "r²SCAN", "program": "dft", "energy_above_hull_meV_per_atom": 0, "band_gap_eV": 0.25, "magnetic_order": "ferromagnetic", "kind_of_order_is_decided_in_this_method": false}, "notes_on_the_results": {"notes": ["With 1% less and more volume (steps of 0.01 in ln V), and the shape and atoms relaxed, in the same magnetic order, the pressure changes by +0.32 and −0.30 GPa, which is a bulk modulus of 31.4 GPa. Each 1% of volume changes a by 0.34% and c by 0.32%.", "The r²SCAN gap changes by −4 meV when squeezed and by +3 meV when stretched, so dE/d ln V is 0.38 eV and dE/dP is −12.1 meV per GPa.", "The least direct gap changes by +7 meV when squeezed and by −8 meV when stretched, so its dE/d ln V is −0.75 eV and its dE/dP is 23.8 meV per GPa.", "The integral of the spin density's size, which is 0.05 μB per atom, changes by −0.01% when squeezed and by 0.00% when stretched, so d ln m/d ln V is 0.01. The net moment doesn't change.", "A slope of under 1 eV in the volume is within the method's error, so even its sign is unsure.", "The remaining notes are on the crystal's structure and ground state.", "The magnetic order is undecided, since the lowest states are too close to rank with confidence. The spins lie 8.2 Å or more apart and hardly couple, so they would be paramagnetic at all but the lowest temperatures.", "Without a U, the gap in r²SCAN of a compound with moments on an open d shell can be several times too narrow."]}, "run_times": {"this_property": ["r²SCAN relaxation in a fixed cell, 5 runs (20 atoms, 100 k-points, spin-polarised): from 23 s (2 steps) to 67 s (4 steps) on 16 vCPUs (AMD EPYC), summing to 3.1 min.", "r²SCAN single point with band energies, 3 runs (20 atoms, 100 k-points, bands at 47 k-points, spin-polarised): 26 to 31 s each on 16 vCPUs (AMD EPYC), summing to 86 s.", "Together these used 72 vCPU-minutes."]}}